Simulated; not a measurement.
{"formula": "TbCo9Si4", "space_group": "I4/mcm", "property": "magnetic ground state among collinear orders", "method": {"name": "r²SCAN", "program": "our DFT code", "known_error": "On metals of V to Ni other than oxides and halides in our tests, it told rightly whether a magnet has a net moment or is an antiferromagnet in 82 of 96, made strong magnets' net moments 14% too large on average, and gave moments to 13 of 22 that have no magnetic order. Its competing phases and elements may have used any of our builds. Put on one zero, their energies agreed within 0.13 meV per atom in nine of ten, but about one magnetic run in fifty ended in another state."}, "notes": ["The moments are spins alone, and a site's is that within a sphere whose radius is about 0.4 of its atom's shortest bond.", "A label such as Co1 counts that element's sites, in the structure's order.", "The polarisation is averaged over about 0.1 eV.", "Moments that are too large can reverse the polarisation's sign, as they do in iron.", "Tb is calculated as trivalent, with its 4f electrons held in the core, so their moment and levels are left out. Its PAW file is pslibrary's, regenerated with an added f projector that was set by agreement with VASP.", "r²SCAN puts the magnetic metals Cr, Fe and Co too low in energy beside many of their compounds, so one that has been made can seem unstable, most of all where that element is among its competing phases.", "In our tests r²SCAN made most magnetic metals' net moments too large, a few by over half. A weak moment can be several times too large, and even a large one may not be real."], "caution": "Some of these results are doubtful; see the notes after them.", "structure": {"cell": {"a": 7.647, "c": 11.54}, "sites": [["Tb", "4a", 0, 0, 0.25], ["Co", "4d", 0, 0.5, 0], ["Co", "16k", 0.0684, 0.1961, 0], ["Co", "16l", 0.1296, 0.6296, 0.3194], ["Si", "16l", 0.1673, 0.6673, 0.1247]], "relaxed_in": "r²SCAN", "starting_structure": "a measured one from the Crystallography Open Database"}, "values": {"magnetic_order_without_4f_moments": "ferromagnetic", "kind_of_order_is_decided_in_this_method": true, "net_moment_without_4f_moments_μB_per_formula_unit": 10.05, "magnetisation_without_4f_moments_T": 0.69, "site_moments_without_4f_moments_μB": {"Tb": -0.06, "Co1": 1.23, "Co2": 1.64, "Co3": 0.85, "Si": -0.05}, "spin_polarisation_at_fermi_level_percent_without_4f_moments": 58, "list_of_orders": [{"order": "parallel spins", "energy_meV_per_magnetic_atom": 0}, {"order": "spins opposed in none of the Co2–Co2 pairs at 2.25 Å, none of the Co1–Co2 pairs at 2.38 Å, none of the Co1–Co3 pairs at 2.51 Å and half of the Co3–Co3 pairs at 2.55 Å", "energy_meV_per_magnetic_atom": 11.5}, {"order": "spins opposed in none of the Co2–Co2 pairs at 2.25 Å, none of the Co1–Co2 pairs at 2.38 Å, none of the Co1–Co3 pairs at 2.51 Å and all of the Co3–Co3 pairs at 2.55 Å", "energy_meV_per_magnetic_atom": 23}, {"order": "spins opposed in all of the Co2–Co2 pairs at 2.25 Å, none of the Co1–Co2 pairs at 2.38 Å, none of the Co1–Co3 pairs at 2.51 Å and none of the Co3–Co3 pairs at 2.55 Å", "energy_meV_per_magnetic_atom": 120}]}, "ground_state": {"method": "r²SCAN", "program": "our DFT code", "energy_above_hull_meV_per_atom": 7}, "notes_on_the_results": {"notes": ["By their coarse meshes of k-points, the list's energies can be several meV off.", "This is the lowest state found from 18 collinear starts. The list's distances and energies, per Co, are from rougher runs with fewer k-points, on the structure relaxed from parallel spins. With the two compared states relaxed and with the full k-points, the best other state of short period (spins opposed in none of the Co2–Co2 pairs at 2.25 Å, none of Co1–Co2 at 2.38 Å, none of Co1–Co3 at 2.51 Å and all of Co3–Co3 at 2.55 Å) lies 21 meV per Co higher. An order that turns over less often, as with two layers up and two down, or unevenly, as with one spin in four, lies closer to parallel spins, at +9.7 meV per Co with the full k-points, but isn't counted as the best other state. The list leaves out further states, from +28 up.", "The minority spin has a gap of 0.10 eV, with the Fermi level within 0.05 eV of its lower edge."]}}